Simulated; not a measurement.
{"formula": "La2Pd3Al4Si", "space_group": "P-4m2", "property": "plasma frequency and Fermi velocity", "method": {"name": "r²SCAN", "program": "The DFT code and BoltzTraP2 26.3.1", "known_error": "In our tests on 28 metals, its plasma frequencies missed the measured ones by 13% in the median and were mostly too high, most of all in the magnets Fe and FeSn, at 1.7 and 2.6 times the measured."}, "notes": ["BoltzTraP2 interpolated the bands from 660 irreducible k-points. The sums over the Fermi surface are at 300 K, without spin–orbit coupling. The plasma frequency is Drude's, unscreened. All electrons are taken to have one mean free path λ, which isn't calculated. Correlations that make electrons heavier are left out."], "values": {"plasma_frequency_eV": 3.93, "rms_fermi_velocity_1e5_m_per_s": 4.41, "resistivity_times_mean_free_path_1e-16_ohm_m2": 15.4, "lowest_plasma_frequency_eV": 2.08, "highest_plasma_frequency_eV": 4.58, "resistivity_times_mean_free_path_along_best_axis_1e-16_ohm_m2": 11.6, "resistivity_times_mean_free_path_along_worst_axis_1e-16_ohm_m2": 45.5}, "structure": {"cell": {"a": 4.359, "c": 10.337}, "sites": [["La", "2g", 0, 0.5, 0.2467], ["Pd", "1a", 0, 0, 0], ["Pd", "2g", 0, 0.5, 0.6269], ["Al", "1c", 0.5, 0.5, 0.5], ["Al", "1d", 0, 0, 0.5], ["Al", "2g", 0, 0.5, 0.8673], ["Si", "1b", 0.5, 0.5, 0]], "relaxed_in": "r²SCAN", "starting_structure": "a calculated one from the Alexandria database"}, "ground_state": {"method": "r²SCAN", "program": "dft", "energy_above_hull_meV_per_atom": 91, "magnetic_order": "none"}, "notes_on_the_results": {"notes": ["The plasma frequency is 4.58 eV in the ab plane and 2.08 along c, with a root mean square of 3.93. On their own k-mesh, these sums have 0.60 states per eV and atom at the Fermi level.", "The resistivity times λ is 11.6 × 10⁻¹⁶ Ω m² in the ab plane and 45.5 along c, with a harmonic mean of 15.4."]}, "run_times": {"this_property": ["r²SCAN single point with band energies (10 atoms, 256 k-points, bands at 50 k-points): 27 s on 4 vCPUs (Intel Xeon).", "r²SCAN single point with band energies, 6 runs (10 atoms, 256 k-points): from 11 s (bands at 115 k-points) to 27 s (bands at 660 k-points) on 16 vCPUs, summing to 1.9 min.", "BoltzTraP2, band interpolation and Boltzmann transport, 4 runs (10 atoms, 7 bands): from 3 s (50 irreducible k-points) to 7 s (660 irreducible k-points) on 4 vCPUs (Intel Xeon), summing to 18 s.", "Together these used 33 vCPU-minutes."]}}